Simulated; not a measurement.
{"formula": "RbIO3", "space_group": "R3m", "property": "piezoelectric response", "method": {"name": "r²SCAN, from the Berry phases and stresses of strained cells, the Born charges and the vibrations at Γ, at 0 K", "program": "dft", "known_error": "In our tests of r²SCAN on three crystals like wurtzite, d₃₃ was 2 to 20% from the measured one, and a soft crystal's coefficients, or those whose electrons' and atoms' parts largely cancel, can be much further off."}, "notes": ["The coefficients are the independent ones of one domain, in Voigt's notation, with x along a and y in the plane of a and b. e is for a held strain, and d for a free crystal. Both change sign in the inverted crystal.", "The values leave out spin–orbit coupling.", "The remaining notes are on the crystal's structure and ground state.", "The gap in r²SCAN is typically 20 to 30% too narrow, by our tests.", "With spin–orbit coupling a gap in r²SCAN is usually too narrow, so it needn't be nearer the real one than the gap without."], "caution": "Some of these results are doubtful; see the notes after them.", "values": {"largest_longitudinal_e_C_per_m2": 1.07, "largest_longitudinal_d_pC_per_N": 24.8, "largest_shear_d_pC_per_N": 38.9, "size_of_hydrostatic_d_pC_per_N": 26.5, "largest_longitudinal_g_mV_m_per_N": 298, "largest_thickness_coupling_k2_percent": 29.4, "largest_shear_thickness_coupling_k2_percent": 28.3, "largest_clamped_film_e31f_C_per_m2": 0.28, "largest_harvesting_figure_GPa": 0.81, "e_C_per_m2": {"e15": -0.68, "e22": 0.21, "e31": -0.48, "e33": -0.95}, "d_pC_per_N": {"d15": -37.1, "d22": 5.8, "d31": -1.1, "d33": -24.3}, "elastic_constants_GPa": {"C11": 52.0, "C12": 17.2, "C13": 16.6, "C33": 37.4, "C44": 18.3, "C14": 0.4}}, "structure": {"cell": {"a": 6.404, "c": 7.915}, "sites": [["Rb", "3a", 0, 0, 0], ["I", "3a", 0, 0, 0.4878], ["O", "9b", 0.1445, 0.8555, 0.3796]], "relaxed_in": "r²SCAN", "starting_structure": "a calculated one from the Materials Project"}, "ground_state": {"method": "r²SCAN", "program": "dft", "energy_above_hull_meV_per_atom": 0, "magnetic_order": "none"}, "notes_on_the_results": {"notes": ["The longitudinal e is largest in size along (x, y, z) = (0.00, −0.66, 0.75), at −1.07 C/m². Of that, −0.02 comes from the electrons with the atoms held, and −1.05 from the atoms' shifts.", "A plate's most nearly longitudinal thickness vibration has a coupling k² of up to 29.4%, with the plate's normal along c. Along it, the static permittivity with the cell held is 6.5, and the stiffness against stretching is 37 GPa. A shear thickness vibration's k² is up to 28.3%, with the normal along a. Its motion is along (x, y, z) = (0.00, 0.31, 0.95), with an e of 0.71 C/m² in size and a stiffness at zero field of 18.4 GPa. The static permittivity along that normal is 8.0.", "In a film that its substrate holds in the plane, the transverse coefficient e₃₁,f, which is the charge on its faces for a stretch in the plane, is up to 0.28 C/m² in size, with the film's normal along (x, y, z) = (0.00, −0.98, 0.21). With that normal, e₃₁,f is +0.28 C/m² for a stretch along (x, y, z) = (1.00, 0.00, 0.00), against +0.14 for one across that. Of the +0.28, −0.16 comes from the electrons with the atoms held, and +0.44 from the atoms' shifts, to which the vibration at 721 cm⁻¹ (87% O and 13% I, by kinetic energy) gives +0.73. The harvesting figure e₃₁,f²/ε is up to 0.81 GPa, with the normal along (x, y, z) = (0.00, −0.97, 0.24), where the film's relative permittivity is 10.8.", "In size, the largest longitudinal d is 24.8 pC/N, along (x, y, z) = (0.00, −0.52, 0.85). The largest voltage coefficient g of a plate with electrodes on its faces, which is d over the free crystal's permittivity, both along its normal, is 298 mV m/N, along c. The largest shear coefficient of any cut is 38.9 pC/N in size, with the field along a, and the shear in a plane that contains the field. The hydrostatic coefficient, which is the polarisation that an equal pressure on all sides gives, is 26.5 pC/N in size. For a field along the polar axis, in whichever sense gives the larger result, the least of the three principal strain coefficients is 1.1 pC/N, so the crystal swells in every direction.", "Without the outer atoms of its molecular groups or complex anions, the crystal is within 0.2 Å of having an inversion centre. So the effect rests on the orientation that those have here."]}, "run_times": {"this_property": ["r²SCAN DFPT Γ-point phonons, permittivity and Born charges with their ground state (5 atoms, 108 k-points, further k-points of its own for the field's response): 21 s on 4 vCPUs (AMD EPYC).", "r²SCAN single point with Berry-phase polarisation, 5 runs (5 atoms, 6×6×6 k-mesh): 6 to 9 s each on 4 vCPUs (AMD EPYC), summing to 41 s.", "Together these used 4.1 vCPU-minutes."]}}